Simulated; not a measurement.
{"formula": "CoAuSb2", "space_group": "P-3m1", "property": "relaxed structure and formation energy", "method": {"name": "r²SCAN", "program": "dft", "known_error": "On magnetic metals in our tests, it missed measured formation enthalpies by 0.08 eV per atom and volumes by 2% on average. Its competing phases and elements may have used any of our builds. Put on one zero, their energies agreed within 0.13 meV per atom in nine of ten, but about one magnetic run in fifty ended in another state."}, "notes": ["A learned potential took the relaxation's first steps, and DFT finished it. No distortion of lower symmetry was looked for, except any that an order of spins or orbitals brings, so the crystal may be unstable against one.", "The values with spin–orbit coupling rest on a further run, with no atom moved and the spins started along c. All the others leave it out.", "The hull is built from a list of measured and predicted phases of these elements, in the same method. Most of those were relaxed by a learned potential and then loosely by DFT, which in a few left the potential's cell as it was.", "In our tests the cohesive energies of 22 transition metals missed by 0.4 eV per atom on average, and a compound carries its elements' errors in proportion.", "The states at the Fermi level are averaged over about 0.1 eV.", "Our list of phases has no other structure of this formula, so none was compared.", "r²SCAN puts the magnetic metals Cr, Fe and Co too low in energy beside many of their compounds, so one that has been made can seem unstable, most of all where that element is among its competing phases. In our tests, the formation energies of CoSb, Co₂P, Zr₂Co, HfCo₂, FeGe, FeSi and Cr₃Si lay about 0.1 to 0.2 eV per atom above measured ones, but those of Pt's alloys with Cr or Fe (CrPt₃, FePt, FePt₃ and Fe₃Pt) lay about as far below.", "r²SCAN can give a metal moments that are too large, or that the real one lacks, and can choose the wrong order."], "caution": "Some of these results are doubtful; see the notes after them.", "values": {"formation_energy_eV_per_atom": -0.006, "energy_above_hull_meV_per_atom": 89, "cohesive_energy_eV_per_atom": 3.32, "band_gap_eV": 0.0, "states_at_fermi_level_per_eV_per_atom": 0.51, "unenhanced_sommerfeld_coefficient_mJ_per_K2_per_mol_of_atoms": 1.21, "density_g_per_cm3": 10.41, "volume_Å3_per_atom": 19.92, "magnetic_order": "ferromagnetic", "kind_of_order_is_decided_in_this_method": false, "net_moment_μB_per_formula_unit": 0.61, "formation_energy_with_spin_orbit_eV_per_atom": -0.006, "band_gap_with_spin_orbit_eV": 0.0, "states_at_fermi_level_with_spin_orbit_per_eV_per_atom": 0.5, "dimensions_of_bonding": 3, "is_polar": false, "nearest_neighbours_Å": {"Co–Sb": 2.61, "Co–Au": 2.71}, "neighbours": {"Co": "6 Sb at 2.61 Å and 2 Au at 2.71 Å", "Au": "2 Co at 2.71 Å and 6 Sb at 2.89 Å", "Sb": "3 Co at 2.61 Å, 3 Au at 2.89 Å and 3 Sb at 3.21 Å"}, "lowest_mixture_of_other_formulas": [{"formula": "CoSb3", "space_group": "Im-3", "share_of_atoms": 0.667, "formation_energy_eV_per_atom": -0.142, "structure_is_from": "the Materials Project"}, {"formula": "Au", "share_of_atoms": 0.25}, {"formula": "Co", "share_of_atoms": 0.083}], "energy_above_that_mixture_meV_per_atom": 89}, "structure": {"cell": {"a": 4.12, "c": 5.422}, "sites": [["Co", "1a", 0, 0, 0], ["Au", "1b", 0, 0, 0.5], ["Sb", "2d", "1/3", "2/3", 0.1985]], "relaxed_in": "r²SCAN", "before_relaxation": {"source": "a calculated one, made by putting other elements into a structure from the Materials Project or the Crystallography Open Database and relaxing it with the learned potential PET-OMat", "space_group": "P-3m1", "cell": {"a": 4.144, "c": 5.446}, "sites": [["Co", "1a", 0, 0, 0], ["Au", "1b", 0, 0, 0.5], ["Sb", "2d", "1/3", "2/3", 0.1979]]}}, "notes_on_the_results": {"notes": ["The formation energy is relative to ferromagnetic fcc Co (lower in r²SCAN than its usual form), fcc Au and rhombohedral Sb.", "The magnetic order is undecided, since the lowest states are too close to rank with confidence."]}, "run_times": {"relaxation_and_ground_state": ["r²SCAN single point (4 atoms, 144 k-points, spin-polarised): 7 s on 4 vCPUs (Intel Xeon 6975P-C).", "r²SCAN relaxation, 2 runs (4 atoms, 486 k-points, spin-polarised, 5 steps): 15 to 17 s each on 4 vCPUs (Intel Xeon 6975P-C).", "r²SCAN relaxation (4 atoms, 3,072 k-points, spin-polarised, 5 steps): 26 s on 16 vCPUs (AMD EPYC).", "r²SCAN single point, 5 runs (light settings): from 8 s (4 atoms, 800 k-points) to 26 s (8 atoms, 400 k-points, spin-polarised) on 4 vCPUs (Intel Xeon), summing to 81 s.", "r²SCAN single point, 8 runs (spin-polarised): from 14 s (8 atoms, 400 k-points, light settings) to 3.1 min (16 atoms, 900 k-points) on 16 vCPUs, summing to 6.4 min.", "r²SCAN relaxation, 4 runs (spin-polarised): from 31 s (8 atoms, 270 k-points, 5 steps) to 1.8 min (16 atoms, 900 k-points, 4 steps) on 16 vCPUs, summing to 4.1 min.", "r²SCAN single point with band energies (4 atoms, 3,600 k-points, bands at 304 k-points, spin-polarised): 20 s on 16 vCPUs (AMD EPYC).", "r²SCAN single point with density of states (4 atoms, 2,112 k-points, spin-polarised): 9 s on 16 vCPUs (AMD EPYC).", "r²SCAN+SOC single point with density of states (4 atoms, 2,112 k-points): 20 s on 16 vCPUs (AMD EPYC).", "Together these used 3.3 vCPU-hours."]}}